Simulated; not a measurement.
{"formula": "Li2NiGaO4", "space_group": "P2/m", "property": "band gap", "method": {"name": "HSE06, without phonons or spin–orbit coupling", "program": "dft", "known_error": "In our tests on 44 magnetic insulators of 3d metals, HSE06 missed the measured gap, mostly an edge of absorption, by 0.7 eV on average, and was usually too wide."}, "notes": ["The least direct gap is taken within one spin.", "HSE06's band edges were sought on its k-mesh, at points where the ground state's bands lie at or near their edges, and where its own levels pointed to a narrower gap. So a place that symmetry doesn't fix is usually taken from those bands, and is only rough.", "HSE06 can hold up moments and open a false gap in a compound that is really a metal, as many with one d electron or a mixed valence are.", "Coordinates of k are in the reciprocal axes of the conventional cell.", "The remaining notes are on the crystal's structure and ground state.", "r²SCAN+U can choose the wrong magnetic order, or give one to a crystal that really has none."], "structure": {"cell": {"a": 5.09, "b": 2.835, "c": 5.112, "beta": 111.09}, "sites": [["Li", "1a", 0, 0, 0], ["Li", "1e", 0.5, 0.5, 0], ["Ni", "1f", 0, 0.5, 0.5], ["Ga", "1g", 0.5, 0, 0.5], ["O", "2m", 0.2304, 0, 0.7137], ["O", "2n", 0.2687, 0.5, 0.2638]], "relaxed_in": "r²SCAN+U (U = 2.4 eV on Ni)", "starting_structure": "a calculated one from the Alexandria database"}, "values": {"band_gap_eV": 1.81, "gap_type": "indirect", "valence_top_at": "Γ", "conduction_bottom_at": "near k = (0.49, 0.32, 0.01)", "least_direct_gap_eV": 2.23, "least_direct_gap_at": "near k = (0.36, 0.5, 0.26)", "sizes_of_the_largest_moments_within_atomic_spheres_μB": {"Ni": 0.87}}, "ground_state": {"method": "r²SCAN+U", "program": "dft", "energy_above_hull_meV_per_atom": 35, "band_gap_eV": 0.24, "magnetic_order": "ferromagnetic"}, "notes_on_the_results": {"notes": ["Both edges belong to the majority spin."]}, "run_times": {"this_property": ["HSE06 single point with band energies, 3 runs (8 atoms, 96 k-points, spin-polarised): from 15 s (bands at 10 k-points) to 25 s (bands at 6 k-points) on 16 vCPUs (Intel Xeon), summing to 56 s."]}}